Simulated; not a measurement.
{"formula": "MnCmOTe2", "space_group": "C2/m", "property": "band gap", "method": {"name": "HSE06, without phonons or spin–orbit coupling", "program": "dft", "known_error": "In our tests HSE06 left no gap in two magnets that are measured to have one of about 1 eV or more."}, "notes": ["The calculation keeps the crystal's symmetry, so it could miss a gap that needs orbitals or charges to order, or atoms to pair.", "The remaining notes are on the crystal's structure and ground state.", "Nearly all the compounds of Cm from which the hull is built are copies of like elements' compounds, so a missing competing phase is likelier than usual.", "r²SCAN can give a metal moments that are too large, or that the real one lacks, and can choose the wrong order."], "caution": "The crystal's structure or ground state is in some doubt; see the notes after the results.", "values": {"band_gap_eV": 0.0}, "structure": {"cell": {"a": 12.056, "b": 3.984, "c": 9.545, "beta": 94.25}, "sites": [["Mn", "2a", 0, 0, 0], ["Mn", "2d", 0, 0.5, 0.5], ["Cm", "4i", 0.2198, 0, 0.343], ["O", "4i", 0.3277, 0, 0.5519], ["Te", "4i", 0.0561, 0, 0.7065], ["Te", "4i", 0.3517, 0, 0.943]], "relaxed_in": "r²SCAN", "starting_structure": "a guess, made by putting other elements into another crystal's structure, with its cell estimated from like compounds, by learned potentials and a fit to DFT's volumes"}, "ground_state": {"method": "r²SCAN", "program": "dft", "energy_above_hull_meV_per_atom": 93, "band_gap_eV": 0.0, "band_gap_with_spin_orbit_eV": 0.0, "magnetic_order": "ferrimagnetic", "kind_of_order_is_decided_in_this_method": false}, "notes_on_the_results": {"notes": ["Neither spin has a gap at the Fermi level in HSE06.", "The remaining notes are on the crystal's structure and ground state.", "The magnetic order is undecided, since the lowest states are too close to rank with confidence.", "In its magnetic order, a distortion shifts atoms by up to 0.02 Å, which is averaged out in the structure that is given."]}, "run_times": {"this_property": ["HSE06 single point with band energies (10 atoms, 96 k-points, bands at 9 k-points, spin-polarised): 18 min on 16 vCPUs (Intel Xeon).", "HSE06 single point with band energies (10 atoms, 96 k-points, bands at 9 k-points, spin-polarised): 7.7 min on 32 vCPUs (Intel Xeon).", "PBEsol+U single point, 3 runs (10 atoms, 12 k-points, spin-polarised): 20 to 30 s each on 4 vCPUs (Intel Xeon), summing to 71 s.", "PBEsol+U search for the lowest filling of the orbitals (10 atoms, 12 k-points, spin-polarised, light settings): 18 s on 4 vCPUs (Intel Xeon).", "Together these used 9.0 vCPU-hours."]}}